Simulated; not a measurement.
{"formula": "SbAsTeSe2", "space_group": "R3m", "property": "point defect", "of": {"defect": "Sb on As's site"}, "method": {"name": "r²SCAN+rVV10 supercell at one k-point, searched from several starting structures in PBEsol, corrected for its size, and set against HSE06's band edges", "program": "VASP 6.6.1, with our DFT code for the band edges and the permittivity, and pydefect 0.10.1 for the correction"}, "notes": ["An electron that might trap itself beside it wasn't sought. Only the nearest neighbours are listed, so longer bonds may be left out.", "The remaining notes are on the crystal's structure and ground state.", "The ground state's two gaps alone don't show whether spin–orbit coupling has inverted the bands.", "Without spin–orbit coupling, a narrow gap in r²SCAN+rVV10 of a compound of Sb, Te, Hg or Tl can be too wide as well as too narrow.", "With spin–orbit coupling a gap in r²SCAN+rVV10 is usually too narrow, unless the bands are inverted, so it needn't be nearer the real one than the gap without."], "caution": "Some of these results are doubtful; see the notes after them.", "structure": {"cell": {"a": 3.994, "c": 29.117}, "sites": [["Sb", "3a", 0, 0, 0], ["As", "3a", 0, 0, 0.2115], ["Te", "3a", 0, 0, 0.8235], ["Se", "3a", 0, 0, 0.3875], ["Se", "3a", 0, 0, 0.6035]], "relaxed_in": "r²SCAN+rVV10", "starting_structure": "a calculated one, made by putting other elements into a structure from the Materials Project or the Crystallography Open Database and relaxing it with the learned potential PET-OMat"}, "values": {"host_band_gap_eV": 0.48, "stable_charges": [0], "transition_levels": [], "formation_energy_with_fermi_level_at_valence_band_top_eV": {"0": 0.1}, "formation_energy_with_fermi_level_in_mid_gap_eV": 0.1, "growth_for_these_energies": {"favours_the_defect": "most", "chemical_potentials_from_elements_at_0_K_eV": {"Sb": -0.38, "As": 0.0}, "in_equilibrium_with": ["the phases into which the crystal would decompose, in its place", "solid As₂Se₃ from the Materials Project", "solid Sb₂Se₃ from the Materials Project"]}}, "ground_state": {"method": "r²SCAN+rVV10", "program": "our DFT code", "energy_above_hull_meV_per_atom": 6, "magnetic_order": "none"}, "notes_on_the_results": {"notes": ["Charges from +2 to −2 were calculated, in a supercell of 50 atoms whose images lie 10.6 Å apart. There, at one mean-value k-point, away from Γ, VASP relaxed 15 defect structures with PBEsol, and then, with r²SCAN+rVV10, the best at each charge that the defect held. A relaxation stops, often at its first step in the second functional, once it is predicted to gain under 4 meV more in the first or 8 meV in the second, and that gain is counted. One that runs out of steps may have up to 50 meV left. The size correction (after Kumagai and Oba) uses a static permittivity of 20 to over 200 by axis, from our DFT code's perturbation theory with r²SCAN. That functional gives this crystal a direct gap of only 0.30 eV, so the permittivity is a rough one, from a coarse k-mesh that avoids the points of high symmetry.", "Aligned by the mean electrostatic potential, HSE06's valence-band top lies 0.11 eV below r²SCAN+rVV10's, and its conduction-band bottom 0.10 eV above r²SCAN+rVV10's, whose gap is 0.27 eV with the supercell's settings. These values leave out spin–orbit coupling, which narrows the ground state's gap by 0.13 eV. Unless it is said below, a deep level stays put while those edges move, so its depth changes by that edge's shift.", "The defect is neutral at every Fermi level, with no level in the gap.", "At a charge of 0, it has 3 Se at 2.91 Å and 3 Te at 2.94 to 2.98 Å, where As had 3 Te at 2.80 Å and 3 Se at 2.87 Å.", "These energies put the crystal 6 meV per atom above its competing phases of other formulas, which is within the functional's error, so it is taken as level with them, which narrows the chemical potentials' range or fixes them."], "on_the_method": {"known_error": "This sort of defect wasn't checked systematically, but donors' levels deeper than 0.1 eV were 0.4 eV from measured ones on average, and anion vacancies' 0.6 eV; formation energies were 0.5 eV off for Schottky and Frenkel pairs, nearly all in halides, and a like calculation of neutral oxygen vacancies was 0.8 eV off."}}, "run_times": {"this_property": ["Our DFT code, r²SCAN single point, 2 runs (5 atoms): 6 s (100 k-points) and 8 s (392 k-points) on 4 vCPUs (AMD EPYC).", "Our DFT code, r²SCAN single point with band energies, 3 runs (5 atoms, 200 k-points): from 6 s (bands at 3 k-points) to 18 s (bands at 104 k-points) on 4 vCPUs (AMD EPYC), summing to 32 s.", "Our DFT code, HSE06 single point with band energies (5 atoms, 121 k-points, bands at 6 k-points): 71 s on 16 vCPUs (Intel Xeon).", "Our DFT code, r²SCAN single point with band energies (5 atoms, 169 k-points, bands at 4 k-points): 5 s on 4 vCPUs (AMD EPYC 9R45).", "Our DFT code, r²SCAN DFPT permittivity and Born charges with their ground state (5 atoms, 100 k-points): 3.9 min on 4 vCPUs (AMD EPYC 9R45).", "Our DFT code, r²SCAN DFPT Γ-point phonons with their ground state (5 atoms, 100 k-points): 17 min on 4 vCPUs (Intel Xeon Platinum 8375C).", "pydefect, finite-size charge corrections, 12 runs: 2 to 3 s each on 4 vCPUs (AMD EPYC), summing to 34 s.", "Its runs, timed or not, include those on the perfect crystal, and any on an element, but not those behind its hull of competing phases."]}}